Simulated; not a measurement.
{"material": "amorphous Si₇₀Sr₃₀ oxynitride with 67% N", "nominal_atomic_percent": {"N": 37.53, "O": 18.48, "Si": 30.79, "Sr": 13.2}, "how_its_cells_were_made": "The learned potential PET-MAD-S 1.6 cooled 6 melts of about 100 atoms (starting temperature 3800 to 4300 K) at 84 to 95 K/ps, with its pressure corrected to DFT's, to 45% of their starting temperature, and then to 300 K in a few ps. VASP, in r²SCAN+rVV10 without spin, then relaxed each glass's atoms and volume at 0 K. Springs kept the hot anions from pairing. So fast a quench leaves more disorder than a real glass has, and the composition may really crystallise or unmix.", "cell": "Number 3 of 6. One cell's values scatter about the glass's.", "atoms_in_the_cell": {"N": 36, "O": 18, "Si": 30, "Sr": 12}, "structure": {"method": "A learned potential's quench, last relaxed in r²SCAN+rVV10 by our DFT code.", "cubic_cell_side_angstrom": 10.906, "positions_angstrom": {"N": [[6.84, 3.68, 1.97], [8.78, 10.21, 10.84], [4.76, 10.6, 6.68], [10.69, 5.94, 2.53], [7.13, 1.29, 6.47], [4.75, 10.0, 2.88], [0.08, 8.57, 10.03], [6.63, 4.05, 10.32], [6.67, 8.58, 7.22], [5.55, 1.54, 4.08], [5.74, 1.07, 8.99], [6.86, 10.04, 4.73], [10.9, 4.51, 7.62], [7.75, 1.91, 10.73], [1.85, 2.15, 0.24], [3.38, 1.29, 2.22], [9.26, 3.6, 3.6], [0.37, 8.12, 4.18], [7.97, 5.76, 3.38], [2.07, 1.0, 7.21], [6.86, 3.37, 8.02], [7.49, 7.64, 9.83], [9.36, 4.3, 0.51], [9.89, 5.91, 5.39], [2.54, 10.07, 10.82], [4.48, 2.24, 6.45], [0.92, 7.03, 7.04], [0.33, 0.43, 9.49], [5.6, 6.12, 0.76], [4.11, 4.22, 4.36], [6.68, 3.71, 5.07], [2.5, 6.29, 3.39], [5.69, 6.22, 8.7], [8.06, 5.79, 7.7], [2.32, 7.55, 9.57], [4.11, 3.7, 0.9]], "O": [[5.04, 8.52, 10.63], [8.35, 1.22, 4.15], [10.34, 0.37, 6.99], [2.72, 5.05, 7.73], [1.51, 8.03, 1.57], [1.62, 4.69, 5.37], [5.01, 8.03, 5.23], [1.96, 3.62, 2.75], [0.3, 10.71, 0.95], [3.09, 0.49, 4.69], [7.08, 0.01, 1.91], [1.0, 5.04, 0.14], [10.87, 1.23, 3.81], [9.59, 8.4, 6.33], [8.98, 3.49, 6.42], [7.02, 8.36, 2.68], [1.33, 9.44, 7.77], [9.23, 1.52, 1.75]], "Si": [[1.51, 0.55, 10.84], [2.86, 2.73, 1.54], [5.57, 1.16, 7.3], [2.57, 4.69, 3.89], [7.44, 3.01, 6.45], [1.04, 7.99, 8.53], [6.42, 9.8, 2.99], [9.57, 5.32, 3.76], [9.54, 1.96, 3.28], [8.23, 0.58, 0.84], [1.34, 5.31, 6.98], [7.9, 3.48, 0.61], [1.71, 8.53, 10.85], [10.4, 10.13, 10.51], [5.04, 3.0, 4.93], [3.41, 0.85, 6.26], [4.26, 0.63, 3.43], [0.81, 0.1, 7.84], [7.1, 7.28, 8.23], [7.5, 4.16, 3.5], [10.75, 7.45, 5.7], [6.64, 2.41, 9.48], [5.91, 7.19, 10.39], [5.57, 4.44, 0.95], [6.92, 0.84, 4.82], [9.47, 5.03, 6.89], [10.72, 4.97, 1.14], [1.1, 7.09, 2.98], [5.71, 9.29, 5.98], [6.85, 4.92, 8.74]], "Sr": [[4.38, 5.88, 6.29], [4.53, 7.45, 2.59], [7.65, 7.42, 5.02], [3.88, 9.31, 8.72], [3.17, 5.28, 10.05], [1.65, 10.36, 2.89], [4.8, 0.14, 0.47], [0.03, 3.09, 9.69], [9.76, 10.23, 4.92], [8.56, 7.45, 1.09], [8.29, 10.21, 8.29], [0.47, 2.53, 5.83]]}}, "density": {"method": "The volume that VASP's r²SCAN+rVV10 gave after the learned potential's quench.", "known_error": "It was 4% from the measured density (root mean square) in 45 oxide glasses and dense films.", "g_per_cm3": 3.44}, "thermal_conductivity": {"method": "Calculated by the harmonic theory of Allen and Feldman, in r²SCAN+rVV10 without spin, by our plane-wave PAW DFT code. That relaxed the cell's atoms again at its volume, to 0.003 eV/Å, and found its force constants by perturbation theory, at 500 eV and Γ. They were interpolated to 4×4×4 wavevectors, with the long-ranged forces of the Born charges. A mode's diffusivity sums its couplings to the others by the heat flux, and we gave that sum's delta function a Gaussian's standard deviation of 1.5 meV, which is four spacings of the lower half of the modes. The modes have Bose–Einstein statistics, and the structure is frozen at every temperature. Anharmonicity, the long free paths of sound waves, any electrons' heat and a film's interfaces are left out.", "known_error": "It usually reads low, and it failed its check on films. For about 55 bulk oxide glasses at room temperature, it gave a median 0.8 of the measured value, and 0.65 to 1.1 for eight in ten. About a quarter of those were measured as diffusivities, which we multiplied by our own heat capacities. For 19 oxide and nitride films the median was 0.8 too, but that range was 0.5 to 1.6, and it predicted the changes between one laboratory's films no better than assuming none. In–Zn and In–Ga–Zn oxides read 0.45 to 0.75, and no oxide of Hf or Zr could be checked. Other temperatures are nearly unchecked, and the cold values can be much lower still, as Si₃N₄'s was at 100 K.", "at_300_k_w_per_m_k": 0.759, "along_x_y_and_z_at_300_k_w_per_m_k": [0.648, 0.744, 0.886], "by_temperature_w_per_m_k": {"100 K": 0.344, "150 K": 0.497, "200 K": 0.611, "250 K": 0.695, "300 K": 0.759, "400 K": 0.845, "500 K": 0.898, "600 K": 0.931}}, "dielectric_response": {"method": "Perturbation theory in r²SCAN+rVV10 by our DFT code, on a shifted 2×2×2 mesh, with the ions' part from the harmonic modes at Γ. One soft mode can dominate that part in a cell.", "known_error": "These weren't themselves checked against measurements. In 356 oxide cells both constants were a median 2% above those of a method in VASP, whose static constant erred by about 25% against measured oxides. That one was 1.6 to 1.8 times too high for five of nine films with much La or Zr, and only 0.4 to 0.6 of the four highest measured constants, those of Nb₂O₅, SrTa₂O₆, LaLuO₃ and a bismuth borate.", "electronic_dielectric_constant": 3.57, "static_dielectric_constant": 11.1, "mean_born_charges_e": {"N": -2.36, "O": -2.04, "Si": 3.05, "Sr": 2.5}}, "run_times": ["r²SCAN+rVV10 relaxation, perturbation theory with a field and Allen–Feldman sums in our DFT code (96 atoms): 389 s on 16 vCPUs (AMD EPYC)."]}